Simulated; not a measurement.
{"series": "NH₃ splitting across the bonds of amorphous InGaZnO₄", "what_changes": "the bond", "about": "These values are gathered from the members' own records, and the series may have further members that aren't given here. A pair of members is compared in the methods that have both. The methods disagree on it if two put it in opposite orders, each by more than any stated margin, and it's otherwise too close to tell if one is within that margin. Signs are counted likewise. A percentage is null where the mean size is within the margin. Agreement between methods doesn't show that they're right.", "quantities": [{"quantity": "the lowest top over the free gas, in eV", "methods_and_checks": ["Plane-wave PAW DFT in VASP 6.6.1, at Γ, in periodic amorphous cells with no surface, which a learned potential quenched or annealed and DFT relaxed. The learned potential PET-MAD searched the bonds, and r²SCAN+rVV10 repeated a few. The other methods are single points at its structures. A molecule H–Y splits across a bond M–X, to give M–Y and X–H. It reacts, with no second one to help it, and energies have no zero-point term. A top is a path's highest saddle, and its barrier counts from the lowest minimum found before it, inside the film. A lowest value is among the few bonds that DFT repeated, and a typical one is a mean over about three near the potential's median. Energies over the free gas include the strain of making room in a cell of fixed volume, which a surface would spare, and which can outweigh the bonds' own energies in a dense film or for a large molecule. At a metal, Y usually ends among several cations, of which M is only one and needn't be the nearest, so a film's different bonds can give much the same products. In a silicate X may have no second Si, so that the reaction there cuts no bridge between two Si. These reactions missed our thin check against measurements: the lowest energies of reaction were about 1.1 eV (530%) too low, the measured ones lay between our lowest and typical ones, and one of three orders was wrong. In small molecules all four functionals put such tops about 0.2 eV (15%) under CCSD(T)'s, so their agreement doesn't bound the error. A typical value is also unsure by about 0.2 eV (11 to 27%), from the choice of bonds. In films with a metal, a harder search moved values by up to 0.4 eV (about half their size), and a large molecule's typical ones by far more."], "members": [{"member": "Ga–O", "r²SCAN+rVV10": 0.17, "r²SCAN": 0.52, "rev-vdW-DF2": 0.42, "PBE0-D3(BJ)": 0.26}, {"member": "In–O", "r²SCAN+rVV10": 0.68, "r²SCAN": 1.02, "rev-vdW-DF2": 1.1, "PBE0-D3(BJ)": 0.61}, {"member": "Zn–O", "note": "Of the 5 bonds studied, the molecule falls apart from a start with the bond already open at 1. The lowest start from which it falls apart lies about 2.3 eV over the free gas, in r²SCAN+rVV10. M and X stay bonded. With the gas taken from the path's start, the film relaxes to a form 0.32 eV over its first, so energies over the bare film may be too high by as much, and the barrier off by as much. The path's own end is only 0.03 eV under its top, so the way on to the products' lowest form may pass higher.", "r²SCAN+rVV10": -0.07, "r²SCAN": 0.29, "rev-vdW-DF2": 0.23, "PBE0-D3(BJ)": -0.02}], "agreement": {"margin": 0.1, "all methods": {"on_each_member's_sign": {"agree": 2, "disagree": 0, "too_close_to_tell": 1}, "on_each_pair's_order": {"agree": 3, "disagree": 0}}, "r²SCAN against r²SCAN+rVV10": {"on_each_member's_sign": {"agree": 2, "disagree": 0, "too_close_to_tell": 1}, "on_each_pair's_order": {"agree": 3, "disagree": 0}, "mean_difference": 0.35, "mean_absolute_difference_as_percent_of_the_mean_size": 114.1, "mean_absolute_difference_in_changes_between_members_as_percent_of_their_mean_size": 2.7}, "rev-vdW-DF2 against r²SCAN+rVV10": {"on_each_member's_sign": {"agree": 2, "disagree": 0, "too_close_to_tell": 1}, "on_each_pair's_order": {"agree": 3, "disagree": 0}, "mean_difference": 0.323, "mean_absolute_difference_as_percent_of_the_mean_size": 105.4, "mean_absolute_difference_in_changes_between_members_as_percent_of_their_mean_size": 22.7}, "PBE0-D3(BJ) against r²SCAN+rVV10": {"on_each_member's_sign": {"agree": 2, "disagree": 0, "too_close_to_tell": 1}, "on_each_pair's_order": {"agree": 3, "disagree": 0}, "mean_difference": 0.0233, "mean_absolute_difference_as_percent_of_the_mean_size": 22.8, "mean_absolute_difference_in_changes_between_members_as_percent_of_their_mean_size": 21.3}}}, {"quantity": "the barrier at the bond with the lowest top, in eV", "methods_and_checks": ["Plane-wave PAW DFT in VASP 6.6.1, at Γ, in periodic amorphous cells with no surface, which a learned potential quenched or annealed and DFT relaxed. The learned potential PET-MAD searched the bonds, and r²SCAN+rVV10 repeated a few. The other methods are single points at its structures. A molecule H–Y splits across a bond M–X, to give M–Y and X–H. It reacts, with no second one to help it, and energies have no zero-point term. A top is a path's highest saddle, and its barrier counts from the lowest minimum found before it, inside the film. A lowest value is among the few bonds that DFT repeated, and a typical one is a mean over about three near the potential's median. Energies over the free gas include the strain of making room in a cell of fixed volume, which a surface would spare, and which can outweigh the bonds' own energies in a dense film or for a large molecule. At a metal, Y usually ends among several cations, of which M is only one and needn't be the nearest, so a film's different bonds can give much the same products. In a silicate X may have no second Si, so that the reaction there cuts no bridge between two Si. These reactions missed our thin check against measurements: the lowest energies of reaction were about 1.1 eV (530%) too low, the measured ones lay between our lowest and typical ones, and one of three orders was wrong. In small molecules all four functionals put such tops about 0.2 eV (15%) under CCSD(T)'s, so their agreement doesn't bound the error. A typical value is also unsure by about 0.2 eV (11 to 27%), from the choice of bonds. In films with a metal, a harder search moved values by up to 0.4 eV (about half their size), and a large molecule's typical ones by far more."], "members": [{"member": "Ga–O", "r²SCAN+rVV10": 1.04, "r²SCAN": 1.04, "rev-vdW-DF2": 1.03, "PBE0-D3(BJ)": 1.1}, {"member": "In–O", "r²SCAN+rVV10": 0.42, "r²SCAN": 0.41, "rev-vdW-DF2": 0.53, "PBE0-D3(BJ)": 0.34}, {"member": "Zn–O", "note": "Of the 5 bonds studied, the molecule falls apart from a start with the bond already open at 1. M and X stay bonded. With the gas taken from the path's start, the film relaxes to a form 0.32 eV over its first, so energies over the bare film may be too high by as much, and the barrier off by as much. The path's own end is only 0.03 eV under its top, so the way on to the products' lowest form may pass higher.", "r²SCAN+rVV10": 0.65, "r²SCAN": 0.65, "rev-vdW-DF2": 0.77, "PBE0-D3(BJ)": 0.62}], "agreement": {"margin": 0.1, "all methods": {"on_each_member's_sign": {"agree": 3, "disagree": 0}, "on_each_pair's_order": {"agree": 3, "disagree": 0}}, "r²SCAN against r²SCAN+rVV10": {"on_each_member's_sign": {"agree": 3, "disagree": 0}, "on_each_pair's_order": {"agree": 3, "disagree": 0}, "mean_difference": -0.00333, "mean_absolute_difference_as_percent_of_the_mean_size": 0.5, "mean_absolute_difference_in_changes_between_members_as_percent_of_their_mean_size": 1.6}, "rev-vdW-DF2 against r²SCAN+rVV10": {"on_each_member's_sign": {"agree": 3, "disagree": 0}, "on_each_pair's_order": {"agree": 3, "disagree": 0}, "mean_difference": 0.0733, "mean_absolute_difference_as_percent_of_the_mean_size": 11.4, "mean_absolute_difference_in_changes_between_members_as_percent_of_their_mean_size": 21.0}, "PBE0-D3(BJ) against r²SCAN+rVV10": {"on_each_member's_sign": {"agree": 3, "disagree": 0}, "on_each_pair's_order": {"agree": 3, "disagree": 0}, "mean_difference": -0.0167, "mean_absolute_difference_as_percent_of_the_mean_size": 8.1, "mean_absolute_difference_in_changes_between_members_as_percent_of_their_mean_size": 22.6}}}, {"quantity": "the lowest energy of reaction, in eV", "methods_and_checks": ["Plane-wave PAW DFT in VASP 6.6.1, at Γ, in periodic amorphous cells with no surface, which a learned potential quenched or annealed and DFT relaxed. The learned potential PET-MAD searched the bonds, and r²SCAN+rVV10 repeated a few. The other methods are single points at its structures. A molecule H–Y splits across a bond M–X, to give M–Y and X–H. It reacts, with no second one to help it, and energies have no zero-point term. A top is a path's highest saddle, and its barrier counts from the lowest minimum found before it, inside the film. A lowest value is among the few bonds that DFT repeated, and a typical one is a mean over about three near the potential's median. Energies over the free gas include the strain of making room in a cell of fixed volume, which a surface would spare, and which can outweigh the bonds' own energies in a dense film or for a large molecule. At a metal, Y usually ends among several cations, of which M is only one and needn't be the nearest, so a film's different bonds can give much the same products. In a silicate X may have no second Si, so that the reaction there cuts no bridge between two Si. These reactions missed our thin check against measurements: the lowest energies of reaction were about 1.1 eV (530%) too low, the measured ones lay between our lowest and typical ones, and one of three orders was wrong. In small molecules all four functionals put such tops about 0.2 eV (15%) under CCSD(T)'s, so their agreement doesn't bound the error. A typical value is also unsure by about 0.2 eV (11 to 27%), from the choice of bonds. In films with a metal, a harder search moved values by up to 0.4 eV (about half their size), and a large molecule's typical ones by far more."], "members": [{"member": "Ga–O", "note": "M and X stay bonded. With the gas taken from the path's start, the film relaxes to a form 0.11 eV over its first, so energies over the bare film may be too high by as much, and the barrier off by as much.", "r²SCAN+rVV10": -0.22, "r²SCAN": 0.12, "rev-vdW-DF2": 0.18, "PBE0-D3(BJ)": -0.31}, {"member": "In–O", "note": "M and X stay bonded. With the gas taken from the path's start, the film relaxes to a form 0.11 eV over its first, so energies over the bare film may be too high by as much, and the barrier off by as much.", "r²SCAN+rVV10": -0.2, "r²SCAN": 0.16, "rev-vdW-DF2": -0.03, "PBE0-D3(BJ)": -0.15}, {"member": "Zn–O", "note": "M and X stay bonded.", "r²SCAN+rVV10": -0.43, "r²SCAN": -0.07, "rev-vdW-DF2": -0.2, "PBE0-D3(BJ)": -0.41}], "agreement": {"margin": 0.1, "all methods": {"on_each_member's_sign": {"agree": 0, "disagree": 2, "too_close_to_tell": 1}, "on_each_pair's_order": {"agree": 1, "disagree": 1, "too_close_to_tell": 1}}, "r²SCAN against r²SCAN+rVV10": {"on_each_member's_sign": {"agree": 0, "disagree": 2, "too_close_to_tell": 1}, "on_each_pair's_order": {"agree": 2, "disagree": 0, "too_close_to_tell": 1}, "mean_difference": 0.353, "mean_absolute_difference_as_percent_of_the_mean_size": 124.7, "mean_absolute_difference_in_changes_between_members_as_percent_of_their_mean_size": 8.7}, "rev-vdW-DF2 against r²SCAN+rVV10": {"on_each_member's_sign": {"agree": 1, "disagree": 1, "too_close_to_tell": 1}, "on_each_pair's_order": {"agree": 2, "disagree": 0, "too_close_to_tell": 1}, "mean_difference": 0.267, "mean_absolute_difference_as_percent_of_the_mean_size": 94.1, "mean_absolute_difference_in_changes_between_members_as_percent_of_their_mean_size": 100.0}, "PBE0-D3(BJ) against r²SCAN+rVV10": {"on_each_member's_sign": {"agree": 3, "disagree": 0}, "on_each_pair's_order": {"agree": 1, "disagree": 0, "too_close_to_tell": 2}, "mean_difference": -0.00667, "mean_absolute_difference_as_percent_of_the_mean_size": 18.8, "mean_absolute_difference_in_changes_between_members_as_percent_of_their_mean_size": 60.9}}}, {"quantity": "a typical top over the free gas, in eV", "methods_and_checks": ["Plane-wave PAW DFT in VASP 6.6.1, at Γ, in periodic amorphous cells with no surface, which a learned potential quenched or annealed and DFT relaxed. The learned potential PET-MAD searched the bonds, and r²SCAN+rVV10 repeated a few. The other methods are single points at its structures. A molecule H–Y splits across a bond M–X, to give M–Y and X–H. It reacts, with no second one to help it, and energies have no zero-point term. A top is a path's highest saddle, and its barrier counts from the lowest minimum found before it, inside the film. A lowest value is among the few bonds that DFT repeated, and a typical one is a mean over about three near the potential's median. Energies over the free gas include the strain of making room in a cell of fixed volume, which a surface would spare, and which can outweigh the bonds' own energies in a dense film or for a large molecule. At a metal, Y usually ends among several cations, of which M is only one and needn't be the nearest, so a film's different bonds can give much the same products. In a silicate X may have no second Si, so that the reaction there cuts no bridge between two Si. These reactions missed our thin check against measurements: the lowest energies of reaction were about 1.1 eV (530%) too low, the measured ones lay between our lowest and typical ones, and one of three orders was wrong. In small molecules all four functionals put such tops about 0.2 eV (15%) under CCSD(T)'s, so their agreement doesn't bound the error. A typical value is also unsure by about 0.2 eV (11 to 27%), from the choice of bonds. In films with a metal, a harder search moved values by up to 0.4 eV (about half their size), and a large molecule's typical ones by far more."], "members": [{"member": "Ga–O", "note": "It's over 3 bonds. M and X stay bonded at 3 of them. A doubt at one of them: With the gas taken from the path's start, the film relaxes to a form 0.72 eV over its first, so energies over the bare film may be too high by as much, and the barrier off by as much.", "r²SCAN+rVV10": 2.19, "r²SCAN": 2.54, "rev-vdW-DF2": 2.49, "PBE0-D3(BJ)": 2.22}, {"member": "In–O", "note": "It's over 3 bonds. M and X stay bonded at 1 of them.", "r²SCAN+rVV10": 2.08, "r²SCAN": 2.42, "rev-vdW-DF2": 2.34, "PBE0-D3(BJ)": 2.06}, {"member": "Zn–O", "note": "It's over 2 bonds. Of the 3 typical bonds studied, the molecule falls apart from a start with the bond already open at 1. M and X stay bonded at 2 of them.", "r²SCAN+rVV10": 1.87, "r²SCAN": 2.21, "rev-vdW-DF2": 2.2, "PBE0-D3(BJ)": 1.82}], "agreement": {"margin": 0.1, "all methods": {"on_each_member's_sign": {"agree": 3, "disagree": 0}, "on_each_pair's_order": {"agree": 3, "disagree": 0}}, "r²SCAN against r²SCAN+rVV10": {"on_each_member's_sign": {"agree": 3, "disagree": 0}, "on_each_pair's_order": {"agree": 3, "disagree": 0}, "mean_difference": 0.343, "mean_absolute_difference_as_percent_of_the_mean_size": 16.8, "mean_absolute_difference_in_changes_between_members_as_percent_of_their_mean_size": 3.1}, "rev-vdW-DF2 against r²SCAN+rVV10": {"on_each_member's_sign": {"agree": 3, "disagree": 0}, "on_each_pair's_order": {"agree": 3, "disagree": 0}, "mean_difference": 0.297, "mean_absolute_difference_as_percent_of_the_mean_size": 14.5, "mean_absolute_difference_in_changes_between_members_as_percent_of_their_mean_size": 21.9}, "PBE0-D3(BJ) against r²SCAN+rVV10": {"on_each_member's_sign": {"agree": 3, "disagree": 0}, "on_each_pair's_order": {"agree": 3, "disagree": 0}, "mean_difference": -0.0133, "mean_absolute_difference_as_percent_of_the_mean_size": 1.6, "mean_absolute_difference_in_changes_between_members_as_percent_of_their_mean_size": 25.0}}}, {"quantity": "a typical energy of reaction, in eV", "methods_and_checks": ["Plane-wave PAW DFT in VASP 6.6.1, at Γ, in periodic amorphous cells with no surface, which a learned potential quenched or annealed and DFT relaxed. The learned potential PET-MAD searched the bonds, and r²SCAN+rVV10 repeated a few. The other methods are single points at its structures. A molecule H–Y splits across a bond M–X, to give M–Y and X–H. It reacts, with no second one to help it, and energies have no zero-point term. A top is a path's highest saddle, and its barrier counts from the lowest minimum found before it, inside the film. A lowest value is among the few bonds that DFT repeated, and a typical one is a mean over about three near the potential's median. Energies over the free gas include the strain of making room in a cell of fixed volume, which a surface would spare, and which can outweigh the bonds' own energies in a dense film or for a large molecule. At a metal, Y usually ends among several cations, of which M is only one and needn't be the nearest, so a film's different bonds can give much the same products. In a silicate X may have no second Si, so that the reaction there cuts no bridge between two Si. These reactions missed our thin check against measurements: the lowest energies of reaction were about 1.1 eV (530%) too low, the measured ones lay between our lowest and typical ones, and one of three orders was wrong. In small molecules all four functionals put such tops about 0.2 eV (15%) under CCSD(T)'s, so their agreement doesn't bound the error. A typical value is also unsure by about 0.2 eV (11 to 27%), from the choice of bonds. In films with a metal, a harder search moved values by up to 0.4 eV (about half their size), and a large molecule's typical ones by far more."], "members": [{"member": "Ga–O", "note": "It's over 3 bonds. M and X stay bonded at 3 of them. A doubt at one of them: With the gas taken from the path's start, the film relaxes to a form 0.72 eV over its first, so energies over the bare film may be too high by as much, and the barrier off by as much.", "r²SCAN+rVV10": 1.76, "r²SCAN": 2.11, "rev-vdW-DF2": 2.03, "PBE0-D3(BJ)": 1.81}, {"member": "In–O", "note": "It's over 3 bonds. M and X stay bonded at 1 of them.", "r²SCAN+rVV10": 1.48, "r²SCAN": 1.83, "rev-vdW-DF2": 1.76, "PBE0-D3(BJ)": 1.48}, {"member": "Zn–O", "note": "It's over 3 bonds. M and X stay bonded at 2 of them.", "r²SCAN+rVV10": 1.38, "r²SCAN": 1.72, "rev-vdW-DF2": 1.68, "PBE0-D3(BJ)": 1.4}], "agreement": {"margin": 0.1, "all methods": {"on_each_member's_sign": {"agree": 3, "disagree": 0}, "on_each_pair's_order": {"agree": 2, "disagree": 0, "too_close_to_tell": 1}}, "r²SCAN against r²SCAN+rVV10": {"on_each_member's_sign": {"agree": 3, "disagree": 0}, "on_each_pair's_order": {"agree": 2, "disagree": 0, "too_close_to_tell": 1}, "mean_difference": 0.347, "mean_absolute_difference_as_percent_of_the_mean_size": 22.5, "mean_absolute_difference_in_changes_between_members_as_percent_of_their_mean_size": 2.6}, "rev-vdW-DF2 against r²SCAN+rVV10": {"on_each_member's_sign": {"agree": 3, "disagree": 0}, "on_each_pair's_order": {"agree": 2, "disagree": 0, "too_close_to_tell": 1}, "mean_difference": 0.283, "mean_absolute_difference_as_percent_of_the_mean_size": 18.4, "mean_absolute_difference_in_changes_between_members_as_percent_of_their_mean_size": 7.9}, "PBE0-D3(BJ) against r²SCAN+rVV10": {"on_each_member's_sign": {"agree": 3, "disagree": 0}, "on_each_pair's_order": {"agree": 2, "disagree": 0, "too_close_to_tell": 1}, "mean_difference": 0.0233, "mean_absolute_difference_as_percent_of_the_mean_size": 1.5, "mean_absolute_difference_in_changes_between_members_as_percent_of_their_mean_size": 13.2}}}]}